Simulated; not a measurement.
{"formula": "Ba3SrY2Sb2O12", "space_group": "R3", "property": "elastic stiffness", "method": {"name": "r²SCAN, from the stresses under strains of about 1% with the atoms relaxed, at 0 K", "program": "dft", "known_error": "In our tests of r²SCAN on semiconductors and insulators without moments, the bulk modulus was typically 6% from the measured one (167 crystals), and the shear modulus 4%, mostly too high (57)."}, "notes": ["The constants are the independent ones, in Voigt's notation, with x along a and y in the plane of a and b.", "The first three moduli are a polycrystal's, as Hill's means of Reuss's and Voigt's bounds, and they give the sound speeds and the Debye temperature. The hydrostatic bulk modulus is a single crystal's, in the limit of zero pressure. The minimum conductivity is Cahill's estimate of what vibrations alone would carry in the same solid fully disordered, at high temperature, and isn't the crystal's.", "An elastically stable crystal can still have unstable vibrations.", "The values leave out spin–orbit coupling.", "The remaining notes are on the crystal's structure and ground state.", "The gap in r²SCAN is typically 20 to 30% too narrow, by our tests."], "values": {"bulk_modulus_GPa": 142, "shear_modulus_GPa": 66.4, "young_modulus_GPa": 172, "poisson_ratio": 0.3, "elastically_stable": true, "elastic_constants_GPa": {"C11": 229, "C12": 107, "C13": 93.6, "C33": 230, "C44": 71.6, "C14": -1.2, "C15": 8.2}, "density_g_per_cm3": 6.25, "hydrostatic_bulk_modulus_GPa": 142, "bulk_modulus_bounds_GPa": [142, 142], "shear_modulus_bounds_GPa": [65.8, 67.1], "universal_anisotropy_index": 0.1, "bulk_over_shear_modulus": 2.13, "young_moduli_along_x_y_z_GPa": [164, 164, 178], "linear_compressibilities_along_x_y_z_per_TPa": [2.29, 2.29, 2.48], "longitudinal_sound_speed_km_per_s": 6.07, "transverse_sound_speed_km_per_s": 3.26, "mean_sound_speed_km_per_s": 3.64, "debye_temperature_K": 441, "minimum_lattice_thermal_conductivity_W_per_m_K": 1.2}, "structure": {"cell": {"a": 5.944, "c": 28.988}, "sites": [["Ba", "3a", 0, 0, 0], ["Ba", "3a", 0, 0, 0.2497], ["Ba", "3a", 0, 0, 0.4997], ["Sr", "3a", 0, 0, 0.7484], ["Y", "3a", 0, 0, 0.3754], ["Y", "3a", 0, 0, 0.874], ["Sb", "3a", 0, 0, 0.1241], ["Sb", "3a", 0, 0, 0.6252], ["O", "9b", 0.0187, 0.5349, 0.2522], ["O", "9b", 0.0213, 0.5629, 0.7515], ["O", "9b", 0.1404, 0.3517, 0.8301], ["O", "9b", 0.1499, 0.3545, 0.3319]], "relaxed_in": "r²SCAN", "starting_structure": "a calculated one from the Materials Project"}, "ground_state": {"method": "r²SCAN", "program": "dft", "energy_above_hull_meV_per_atom": 9, "magnetic_order": "none"}, "notes_on_the_results": {"notes": ["The remaining notes are on the crystal's structure and ground state.", "The crystal's relaxation began in space group P1 with 20 atoms in the primitive cell, and ended within 0.03 Å of the higher symmetry of space group R3."]}, "run_times": {"this_property": ["r²SCAN relaxation in a fixed cell for the elastic constants, 13 runs (20 atoms, 75 k-points): from 22 s (1 step) to 83 s (6 steps) on 16 vCPUs, summing to 12 min."]}}